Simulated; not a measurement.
{"formula": "Sr3Ag3Sn", "space_group": "C2/m", "property": "relaxed structure and formation energy", "method": {"name": "r²SCAN", "program": "dft", "known_error": "On alloys and other crystals with few anions or none in our tests, it missed measured formation enthalpies by 0.05 eV per atom and volumes by 1.5% on average. Its competing phases and elements may have used any of our builds. Put on one zero, their energies agreed within 0.13 meV per atom in nine of ten, but about one magnetic run in fifty ended in another state."}, "notes": ["A learned potential took the relaxation's first steps, and DFT finished it. No distortion of lower symmetry was looked for, except any that an order of spins or orbitals brings, so the crystal may be unstable against one.", "The values with spin–orbit coupling rest on a further run, with no atom moved. All the others leave it out.", "The hull is built from a list of measured and predicted phases of these elements, in the same method. Most of those were relaxed by a learned potential and then loosely by DFT, which in a few left the potential's cell as it was.", "In our tests the cohesive energies of 22 transition metals missed by 0.4 eV per atom on average, and a compound carries its elements' errors in proportion.", "The states at the Fermi level are averaged over about 0.1 eV.", "A label such as Sr1 counts that element's sites, in the structure's order.", "The formation energy is relative to fcc Sr (ferromagnetic in r²SCAN, unlike the real metal; the moments lower that metal by about 8 meV per Sr atom), fcc Ag and grey Sn.", "Our list of phases has no other structure of this formula, so none was compared.", "r²SCAN puts grey tin, the reference for Sn, about 0.1 eV per atom too far below white tin, the metal (against the real difference in Mehl et al., arXiv:2010.07168). So a metal's formation energy can be about 0.1 eV too high for each Sn atom, as our fit to measured intermetallics also finds, with a wide scatter. That changes its energy above the hull only where elemental Sn is a competing phase."], "caution": "Some of these results are doubtful; see the notes after them.", "values": {"formation_energy_eV_per_atom": -0.374, "energy_above_hull_meV_per_atom": 88, "cohesive_energy_eV_per_atom": 2.84, "band_gap_eV": 0.0, "states_at_fermi_level_per_eV_per_atom": 0.44, "unenhanced_sommerfeld_coefficient_mJ_per_K2_per_mol_of_atoms": 1.04, "density_g_per_cm3": 5.34, "volume_Å3_per_atom": 31.3, "magnetic_order": "none", "formation_energy_with_spin_orbit_eV_per_atom": -0.374, "band_gap_with_spin_orbit_eV": 0.0, "states_at_fermi_level_with_spin_orbit_per_eV_per_atom": 0.44, "dimensions_of_bonding": 3, "is_polar": false, "nearest_neighbours_Å": {"Ag–Ag": 2.76, "Ag–Sn": 2.76, "Sr–Ag": 3.36}, "neighbours": {"Sr1": "7 Ag at 3.42 to 3.82 Å and 4 Sn (1 at 3.47, 2 at 3.48 and 1 at 3.53 Å)", "Sr2": "7 Ag at 3.41 to 3.45 Å and 6 Sr at 4.08 to 4.20 Å", "Sr3": "6 Ag at 3.36 to 3.46 Å, 2 Sn at 3.40 Å and 3 Sr (1 at 4.11 and 2 at 4.17 Å)", "Ag1": "2 Sn at 2.76 Å, 1 Ag at 2.76 Å and 6 Sr at 3.36 to 3.49 Å", "Ag2": "2 Ag at 2.82 Å (112° apart) and 7 Sr at 3.41 to 3.46 Å", "Ag3": "1 Ag at 2.82 Å, 1 Sn at 2.82 Å (Ag–Ag–Sn 110°) and 7 Sr at 3.39 to 3.82 Å", "Sn": "3 Ag (2 at 2.76 and 1 at 2.82 Å) and 6 Sr at 3.40 to 3.53 Å"}, "lowest_mixture_of_other_formulas": [{"formula": "SrAg2", "space_group": "Imma", "share_of_atoms": 0.571, "formation_energy_eV_per_atom": -0.287, "structure_is_from": "the Materials Project"}, {"formula": "Sr2Sn", "space_group": "Pnma", "share_of_atoms": 0.286, "formation_energy_eV_per_atom": -0.753, "structure_is_from": "the Materials Project"}, {"formula": "SrAgSn", "space_group": "Imm2", "share_of_atoms": 0.143, "formation_energy_eV_per_atom": -0.578, "structure_is_by_analogy": true}], "energy_above_that_mixture_meV_per_atom": 88}, "structure": {"cell": {"a": 11.796, "b": 4.736, "c": 16.914, "beta": 111.92}, "sites": [["Sr", "4i", 0.08, 0, 0.4071], ["Sr", "4i", 0.1015, 0, 0.9251], ["Sr", "4i", 0.2648, 0, 0.224], ["Ag", "4i", 0.3835, 0, 0.4383], ["Ag", "4i", 0.3934, 0, 0.9255], ["Ag", "4i", 0.4479, 0, 0.7767], ["Sn", "4i", 0.2302, 0, 0.6306]], "relaxed_in": "r²SCAN", "before_relaxation": {"source": "a calculated one from the Alexandria database", "space_group": "C2/m", "cell": {"a": 11.869, "b": 4.786, "c": 16.191, "beta": 110.11}, "sites": [["Sr", "4i", 0.0396, 0, 0.3892], ["Sr", "4i", 0.1047, 0, 0.9229], ["Sr", "4i", 0.2517, 0, 0.2311], ["Ag", "4i", 0.3673, 0, 0.4599], ["Ag", "4i", 0.393, 0, 0.9237], ["Ag", "4i", 0.4609, 0, 0.7701], ["Sn", "4i", 0.252, 0, 0.6115]]}}, "notes_on_the_results": {"notes": ["The crystal's relaxation moved far from the starting structure.", "No lower state came from starting with parallel spins."]}, "run_times": {"relaxation_and_ground_state": ["The learned potential PET-MAD, first guess at the structure, which DFT may not use (14 atoms): 12 s on 4 vCPUs (AMD EPYC).", "r²SCAN single point (14 atoms, 25 k-points, spin-polarised): 48 s on 4 vCPUs (Intel Xeon).", "r²SCAN single point, 4 runs (14 atoms): from 18 s (108 k-points, light settings) to 25 s (108 k-points, spin-polarised, light settings) on 16 vCPUs (Intel Xeon), summing to 86 s.", "r²SCAN relaxation (14 atoms, 120 k-points, 9 steps): 59 s on 16 vCPUs (Intel Xeon).", "r²SCAN single point with band energies (14 atoms, 120 k-points, bands at 168 k-points): 38 s on 16 vCPUs (Intel Xeon).", "r²SCAN single point with density of states (14 atoms, 54 k-points, 432-point k-mesh for the density of states): 26 s on 16 vCPUs (Intel Xeon).", "r²SCAN+SOC single point with density of states (14 atoms, 54 k-points, 432-point k-mesh for the density of states): 1.9 min on 16 vCPUs (Intel Xeon).", "Together these used 91 vCPU-minutes."]}}